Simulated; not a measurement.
{"reaction": "[TaO(OH)₃(H₂O)₂] + H₂NSO₃⁻ + H⁺ ⇌ [Ta(H₂NSO₃)(OH)₄(H₂O)] + H₂O", "what": "Exchange of hydroxide, oxide or water for H₂NSO₃⁻, and a proton, to give Ta(V) with 1 × sulfamate, at a net charge of 0", "ligand": {"name": "sulfamate", "as_a_neutral_molecule": "H₃NSO₃", "SMILES_without_its_movable_protons,_and_with_its_donors_numbered": "[O-:1]S([NH2:4])(=[O:2])=[O:3]"}, "about": "An equilibrium in water at 25 °C and infinite dilution, of the sort that decides what wet etches, cleans and polishes dissolve and keep in solution. A complex here has one central atom, and is given in its lowest form found, with whatever number of bound waters that has. Ions and ligands are crossed to fill series, so many of these species would really precipitate, polymerise or react further, or form too slowly to be seen, and none of that is considered.", "series": ["Exchange of hydroxide, oxide or water for H₂NSO₃⁻, and a proton, to give M(V) with 1 × sulfamate, at a net charge of 0", "Exchange of hydroxide, oxide or water for L, with a charge of −1, and a proton, to give Ta(V) with 1 × L, at a net charge of 0", "Exchange of hydroxide, oxide or water for H₂NSO₃⁻, and a proton, to give Ta(V) with n × sulfamate, at a net charge of 0", "Exchange of hydroxide, oxide or water for H₂NSO₃⁻, and a proton, to give Ta(V) with 1 × sulfamate, at a net charge of q"], "method": {"solvent": "There are two models of the water, both inside a continuum. The fuller one gives each solute 12 explicit outer waters, beyond any that are bound to its centre. The other has no outer waters. The continuum has no hydrogen bonds, and hydrates small or highly charged ions too weakly, so without outer waters a reaction that neutralises charge is often too favourable by many powers of ten.", "structures": "The learned potential OrbMol-v2, with a cheap continuum and corrections from DFT, searched the number of bound waters, the donors, the protons' places, the shape and the conformation. The lowest forms were then relaxed in B3LYP-D4 by PySCF, in C-PCM water with SMD's radii, with def2-SVP on H to F, def2-TZVP on heavier atoms (less the main groups' f functions), and diffuse functions on N, chalcogens and halogens. They were ranked by their free energy in ωB97M-V, the main method, less 8 kJ/mol for each bound water, which is our estimate of its gain from outer waters. The lowest was given outer waters, as were any close second and any likely form with one or two more bound waters, which may last only among outer ones. The lowest of those was then taken, by that method and the potential's vibrations, or by DFT's own where those were in doubt. It's used in every method. The model with no outer waters uses the form from which that cluster was begun, which needn't be its own lowest. Except under its clusters, a species is described below as it is with no outer waters.", "outer_waters": "The learned potential searched about 250 arrangements of the outer waters on that form, and B3LYP-D4 relaxed the whole of the likeliest cluster in which the solute keeps its protons and ligands. Its vibrations are from one-sided differences of DFT's forces, less the potential's estimate of their anharmonic error. A solute X has the chemical potential of X(H₂O)₁₂, less that of (H₂O)₁₂ at a twelfth of the liquid's concentration. One minimum so stands for the liquid's many arrangements. Bound waters may come off as it relaxes, which leaves more than 12 outer ones, and those further ones are subtracted at water's own chemical potential. The solute's conformation isn't searched again among the waters, so it may keep an inner hydrogen bond that they would really open. A free ligand, or an ion with only water's ligands, usually has the mean of two or three independent searches. Any CCSD(T) value with outer waters is ωB97M-V's, plus what CCSD(T) changes in the reaction without them, in which each proton is for this counted as H₃O⁺ less H₂O. There is none if a species has another form among the waters.", "free_energies": "All methods share the terms for nuclear motion: a rigid rotor with B3LYP-D4's unscaled harmonic vibrations, from differences of its forces, with Grimme's free-rotor entropy for modes under about 100 cm⁻¹. Small imaginary wavenumbers, which waters' nearly free turns often give, count as real. The terms include the spin's multiplicity and the symmetry number, which for a complex and its clusters is that of its donors on the nearest ideal polyhedron, halved if it's chiral and its ligand isn't. A linear complex has the whole molecule's, if that is larger. Other forms, conformers and orbital degeneracy aren't counted. Solutes are at 1 mol/L, and water is the pure liquid.", "stand_ins": "So it searched again, with a closed-shell element standing in for the centre, for the outer waters of [TaO(OH)₃(H₂O)₂], and for the outer waters of [Ta(H₂NSO₃)(OH)₄(H₂O)]. DFT relaxed both results with the real element, and the second was taken if it was clearly lower or a new form.", "energies": "Final energies are single points by PySCF, in the def2-TZVPD basis with density fitting, in SMD's continuum of water at 25 °C, with SMD18's radii for Br and I and at least 2 Å for each metal. Elements past Kr have def2's scalar-relativistic core potentials, and there is no other relativity, no spin–orbit coupling and no counterpoise correction. The second continuum is C-PCM, with 1.2 times the van der Waals radii (1.32 Å for H, and at least 2.4 Å for metals) and no surface tensions. The values in a vacuum are on the same structures. There most ions with two or more negative charges don't bind their last electrons, which only the basis holds in. CCSD(T) is a composite estimate of its basis limit in a vacuum, with ωB97M-V's solvation energy added: Hartree–Fock in quadruple zeta, MP2's correlation extrapolated from triple and quadruple zeta (both by PySCF), and Psi4's DLPNO-CCSD(T) less its local MP2 in triple zeta, with its normal cut-offs, but for a tight one on pairs and looser ones on triples. The bases are jun-cc-pV(n+d)Z for H, B to F and Al to Cl, cc-pwCVnZ for the d block, and aug-cc-pwCVnZ less its highest diffuse shell for the heavier p block, with core potentials from Cu on. The d block's outer cores and the heavier p block's d shells are correlated, and other cores are frozen. On 14 small reactions of ours, the local approximation was 0.014 eV (0.6% of their mean size) from canonical CCSD(T) on average, and at most 0.04 eV (3%), and bound every complex a little too weakly. The local approximation can err more for a metal's oxo ions than for other species. On seven such reactions it was within 0.04 eV of canonical CCSD(T) for four, and off by 1.0, 2.2 and 2.3 powers of ten for the rest, the last being for HMnO₄'s pKa with no outer waters, which it puts at −2.0 against the canonical −4.3 (about 50% off).", "water": "With outer waters, a water molecule's chemical potential is the step from (H₂O)₁₂ to (H₂O)₁₃, by the means of about 16 searches of each. Without them, it's that of one molecule in the continuum, at 55.34 mol/L.", "protons": "With outer waters, the proton's chemical potential is calculated, as the step from (H₂O)₁₂ to H⁺(H₂O)₁₂. Without them it isn't calculated: its hydration free energy is −1112.5 kJ/mol, which Tissandier and colleagues derived from measurements (as given by Kelly, Cramer and Truhlar, J. Phys. Chem. B 111, 408).", "properties": "Charges, spins and Wiberg's bond orders are of ωB97M-V's orbitals in SMD, in intrinsic atomic orbitals that are built on the free atoms' Hartree–Fock orbitals. The frontier levels are that calculation's too, where the lowest empty one is often a diffuse state, and the dipole is about the centre of mass.", "tests": "Of 464 species that were searched again with twice the starts, 13 came out over 14 kJ/mol lower with outer waters, which is 2.5 powers of ten in a constant, and 13 as much higher. The largest fall was 25 kJ/mol. Of 925 searches of outer waters on ions that had several, 1 ended over 25 kJ/mol above their middle one, or the lower of two. Such a stray is left out, but wouldn't be noticed in a complex with a ligand, which nearly always has only one. In 189 reactions with no outer waters, ωB97M-V/def2-QZVPPD was 2.9 kJ/mol from the main method on average (4.2% of their free energies' mean size). In 189 reactions with no outer waters, ωB97M-V by Psi4 was 0.9 kJ/mol from the main method on average (1.3% of their free energies' mean size).", "runs": "The runs below include those on rival forms, whose warnings needn't apply to the forms that are used."}, "results": [{"model": "with 12 outer waters", "equation": "[TaO(OH)₃(H₂O)₂] + H₂NSO₃⁻ + H⁺ ⇌ [Ta(H₂NSO₃)(OH)₄(H₂O)] + H₂O", "known_error": "We found too few measured constants of this sort to check it. As a rough guide, this is the check of our binding constants. Against 553 binding constants that were measured, or follow from measured constants, ωB97M-V's values with 12 outer waters were 2.5 powers of ten off on average (50% of their mean size), with a mean error of +1.8.", "scatter": "Independent searches of one solute's outer waters scatter by about 6 kJ/mol, which here is a standard deviation of about 1.4 in the value.", "log₁₀ K of exchange": {"ωB97M-V": 0.7, "r²SCAN-D4": -0.7}}, {"model": "with no outer waters", "equation": "[TaO(OH)₃(H₂O)₂] + H₂NSO₃⁻ + H⁺ ⇌ [Ta(H₂NSO₃)(OH)₄(H₂O)] + H₂O", "known_error": "We found too few measured constants of this sort to check it. As a rough guide, this is the check of our binding constants. Against 553 binding constants that were measured, or follow from measured constants, ωB97M-V's values with no outer waters were 9.3 powers of ten off on average (185% of their mean size), with a mean error of +9.3.", "log₁₀ K of exchange": {"ωB97M-V": 2.4, "PBE0-D3(BJ)": 5.2, "r²SCAN-D4": 4.4, "LC-ωPBE-D3(BJ)": 5.7}, "in_another_continuum": {"ωB97M-V in C-PCM": 5.8}}], "free_energy's_parts_kJ_per_mol": {"ωB97M-V energy in a vacuum": -1530.4, "ωB97M-V SMD solvation": 338.5, "the protons' cited hydration": 1112.5, "B3LYP-D4 nuclear motion, with spin and symmetry": 65.4, "total with no outer waters": -14.0, "ωB97M-V change to the model with outer waters": 10.0, "total with 12 outer waters": -3.9}, "species": [{"species": "[TaO(OH)₃(H₂O)₂]", "spin": "singlet", "coordination_number": 6, "shape": "distorted octahedral", "opposite_each_other": ["H₂O and O", "H₂O and OH", "OH and OH"], "bonds_to_the_centre": [{"donor": "O", "B3LYP-D4_lengths_Å": [1.771], "ωB97M-V_bond_orders": [1.7]}, {"donor": "OH", "B3LYP-D4_lengths_Å": [1.96, 1.98, 1.981], "ωB97M-V_bond_orders": [0.83, 0.78, 0.77]}, {"donor": "H₂O", "B3LYP-D4_lengths_Å": [2.268, 2.445], "ωB97M-V_bond_orders": [0.3, 0.19]}], "ωB97M-V_charges_e": {"Ta": 1.89, "OH, on average": -0.46, "H₂O, on average": 0.16, "O": -0.81}, "most_positive_proton": {"on": "O", "ωB97M-V_charge_e": 0.441, "B3LYP-D4_bond_length_Å": 0.971}, "ωB97M-V_levels_eV": {"highest filled": -10.552, "lowest empty": 0.612}, "ωB97M-V_dipole_D": 18.75, "ωB97M-V_SMD_solvation_energy_kJ_per_mol": -246.6, "CCSD_T1_diagnostic": 0.0189, "B3LYP-D4_zero_point_energy_kJ_per_mol": 237.2, "symmetry_number": 1, "searched": {"relaxations by the learned potential": 264, "constitutions ranked by DFT": 14, "forms that DFT began to relax": 7}, "other_forms": [{"form": "[Ta(OH)₅(H₂O)]", "spin": "singlet", "shape": "octahedral", "donors": {"OH": 5, "H₂O": 1}, "free_energy_above_it_with_no_outer_waters_kJ_per_mol": {"ωB97M-V": -6.3, "PBE0-D3(BJ)": -4.6, "r²SCAN-D4": -7.1, "LC-ωPBE-D3(BJ)": -8.1}}, {"form": "[Ta(OH)₅]", "spin": "singlet", "shape": "trigonal bipyramidal", "donors": {"OH": 5}, "free_energy_above_it_with_no_outer_waters_kJ_per_mol": {"ωB97M-V": 4.1, "PBE0-D3(BJ)": -0.4, "r²SCAN-D4": 3.8, "LC-ωPBE-D3(BJ)": -0.5}}], "forms_compared_with_outer_waters": {"about": "Each is from its own search, and as DFT left it. Their free energies are by ωB97M-V and the learned potential's vibrations, and are unsure by about 10 kJ/mol. ", "forms": [{"form": "[TaO(OH)₃(H₂O)₂]", "spin": "singlet", "shape": "octahedral", "donors": {"OH": 3, "H₂O": 2, "O": 1}, "free_energy_kJ_per_mol": 0}, {"form": "[Ta(OH)₅(H₂O)]", "spin": "singlet", "shape": "octahedral", "donors": {"OH": 5, "H₂O": 1}, "free_energy_kJ_per_mol": 1}]}, "its_clusters_with_outer_waters": [{"hydrogen_bonds_given_to_the_outer_waters": 6, "hydrogen_bonds_taken_from_them": 4, "ωB97M-V_charge_on_them_e": 0.1, "B3LYP-D4_bonds_to_the_centre_Å": {"O": [1.796], "OH": [1.96, 1.962, 2.007], "H₂O": [2.196, 2.381]}, "ωB97M-V_chemical_potential_less_that_with_no_outer_waters_kJ_per_mol": -24.8}, {"hydrogen_bonds_given_to_the_outer_waters": 7, "hydrogen_bonds_taken_from_them": 6, "ωB97M-V_charge_on_them_e": 0.1, "B3LYP-D4_bonds_to_the_centre_Å": {"O": [1.787], "OH": [1.928, 1.988, 2.009], "H₂O": [2.242, 2.423]}, "ωB97M-V_chemical_potential_less_that_with_no_outer_waters_kJ_per_mol": -14.5}]}, {"species": "H₂NSO₃⁻", "spin": "singlet", "most_positive_proton": {"on": "N", "ωB97M-V_charge_e": 0.327, "B3LYP-D4_bond_length_Å": 1.023}, "ωB97M-V_most_negative_donor's_charge_e": -1.08, "ωB97M-V_levels_eV": {"highest filled": -9.889, "lowest empty": 1.047}, "ωB97M-V_dipole_D": 5.49, "ωB97M-V_SMD_solvation_energy_kJ_per_mol": -295.9, "CCSD_T1_diagnostic": 0.0154, "B3LYP-D4_zero_point_energy_kJ_per_mol": 103.3, "symmetry_number": 1, "searched": {"relaxations by the learned potential": 176, "constitutions ranked by DFT": 1, "forms that DFT began to relax": 1}, "its_clusters_with_outer_waters": [{"hydrogen_bonds_given_to_the_outer_waters": 2, "hydrogen_bonds_taken_from_them": 6, "ωB97M-V_charge_on_them_e": -0.24, "ωB97M-V_chemical_potential_less_that_with_no_outer_waters_kJ_per_mol": 7.6}, {"hydrogen_bonds_given_to_the_outer_waters": 2, "hydrogen_bonds_taken_from_them": 6, "ωB97M-V_charge_on_them_e": -0.25, "ωB97M-V_chemical_potential_less_that_with_no_outer_waters_kJ_per_mol": 9.0}, {"hydrogen_bonds_given_to_the_outer_waters": 2, "hydrogen_bonds_taken_from_them": 7, "ωB97M-V_charge_on_them_e": -0.27, "ωB97M-V_chemical_potential_less_that_with_no_outer_waters_kJ_per_mol": 6.2}]}, {"species": "[Ta(H₂NSO₃)(OH)₄(H₂O)]", "spin": "singlet", "coordination_number": 6, "shape": "distorted octahedral", "opposite_each_other": ["H₂O and OH", "OH and OH", "OH and sulfuryl O of H₂NSO₃"], "bonds_to_the_centre": [{"donor": "sulfuryl O of H₂NSO₃", "B3LYP-D4_lengths_Å": [2.228], "ωB97M-V_bond_orders": [0.35]}, {"donor": "OH", "B3LYP-D4_lengths_Å": [1.904, 1.921, 1.922, 1.931], "ωB97M-V_bond_orders": [0.99, 0.94, 0.94, 0.91]}, {"donor": "H₂O", "B3LYP-D4_lengths_Å": [2.249], "ωB97M-V_bond_orders": [0.32]}], "ωB97M-V_charges_e": {"Ta": 2.0, "H₂NSO₃": -0.67, "OH, on average": -0.38, "H₂O": 0.2}, "most_positive_proton": {"on": "O", "ωB97M-V_charge_e": 0.446, "B3LYP-D4_bond_length_Å": 0.972}, "ωB97M-V_levels_eV": {"highest filled": -10.697, "lowest empty": 0.61}, "ωB97M-V_dipole_D": 13.24, "ωB97M-V_SMD_solvation_energy_kJ_per_mol": -173.2, "CCSD_T1_diagnostic": 0.0175, "B3LYP-D4_zero_point_energy_kJ_per_mol": 307.4, "symmetry_number": 1, "searched": {"relaxations by the learned potential": 220, "constitutions ranked by DFT": 32, "forms that DFT began to relax": 9}, "other_forms": [{"form": "[Ta(H₂NSO₃)(OH)₄]", "spin": "singlet", "shape": "octahedral", "donors": {"amide N of H₂NSO₃": 1, "sulfuryl O of H₂NSO₃": 1, "OH": 4}, "free_energy_above_it_with_no_outer_waters_kJ_per_mol": {"ωB97M-V": 17.2, "PBE0-D3(BJ)": 14.5, "r²SCAN-D4": 18.3, "LC-ωPBE-D3(BJ)": 13.0}}], "B3LYP-D4_harmonic_wavenumbers_cm⁻¹": "15 68 100 115 133 156 161 180 201 211 219 236 240 250 266 282 302 313 325 356 386 398 432 482 527 541 569 580 604 624 640 672 690 705 744 855 886 1000 1092 1150 1250 1538 1568 3434 3471 3560 3691 3738 3798 3822 3825", "B3LYP-D4_atoms_Å": "Ta 0.000 0.000 0.000; O -2.036 -0.836 -0.349; S -2.753 -1.236 -1.601; N -3.029 0.229 -2.346; O -1.883 -1.962 -2.507; O -4.004 -1.882 -1.269; H -3.777 0.748 -1.875; H -3.272 0.095 -3.332; O 1.691 0.807 0.341; O -0.290 -0.824 1.722; O -0.488 1.096 -1.501; O 0.632 -1.536 -0.967; O -1.177 1.612 1.036; H 2.259 0.708 1.121; H -1.071 -0.847 2.293; H 0.089 -1.945 -1.666; H -1.370 1.086 -1.939; H -1.113 1.734 1.997; H -1.234 2.492 0.628", "its_clusters_with_outer_waters": [{"hydrogen_bonds_given_to_the_outer_waters": 6, "hydrogen_bonds_taken_from_them": 5, "ωB97M-V_charge_on_them_e": 0.21, "B3LYP-D4_bonds_to_the_centre_Å": {"sulfuryl O of H₂NSO₃": [2.267], "OH": [1.87, 1.924, 1.957, 1.972], "H₂O": [2.155]}, "ωB97M-V_chemical_potential_less_that_with_no_outer_waters_kJ_per_mol": -4.0}], "the_first_cluster's_B3LYP-D4_atoms_Å": "Ta 0.000 0.000 0.000; O -2.154 -0.639 -0.302; S -2.895 -1.103 -1.516; N -2.952 0.246 -2.455; O -2.140 -2.090 -2.269; O -4.232 -1.530 -1.125; H -3.531 0.978 -2.000; H -3.312 0.017 -3.399; O 1.741 0.591 0.340; O -0.350 -0.877 1.731; O -0.394 1.065 -1.594; O 0.422 -1.607 -0.971; O -0.964 1.646 1.003; H 2.139 1.048 1.152; H -1.262 -0.938 2.106; H -0.221 -2.060 -1.547; H -1.243 0.944 -2.085; H -1.319 1.609 1.937; H -1.373 2.434 0.540; O -1.964 1.452 3.459; H -2.604 2.137 3.708; H -2.489 0.638 3.276; O -0.064 3.726 -2.075; H -0.033 2.748 -1.930; H 0.781 4.060 -1.738; O -3.843 -3.412 2.741; H -3.602 -3.812 3.590; H -3.240 -3.831 2.074; O 0.674 0.448 3.947; H 0.434 -0.126 3.183; H -0.139 0.978 4.057; O 0.298 -3.547 1.787; H 0.139 -2.571 1.794; H 0.402 -3.790 2.719; O -2.039 3.720 -0.237; H -1.342 3.898 -0.923; H -2.115 4.528 0.294; O 2.624 1.695 2.526; H 1.921 1.344 3.135; H 2.505 2.657 2.520; O -4.330 2.335 -0.987; H -4.688 1.961 -0.168; H -3.551 2.865 -0.704; O -4.188 -0.678 -4.973; H -4.861 -1.214 -4.490; H -4.697 0.009 -5.429; O -3.014 -0.846 2.440; H -3.122 -0.719 1.481; H -3.348 -1.762 2.623; O -2.144 -4.343 0.830; H -2.132 -5.300 0.676; H -1.238 -4.121 1.163; O -5.897 -2.139 -3.341; H -5.388 -2.017 -2.513; H -5.870 -3.093 -3.512"}], "run_times": ["a search by a learned potential (OrbMol-v2, with a cheap continuum), with single points by B3LYP-D4 in C-PCM water in PySCF, 3 runs (3 to 14 atoms): 18 to 81 s each on 8 vCPUs (AMD EPYC, Intel Xeon).", "relaxation of the likeliest forms by B3LYP-D4 in C-PCM water, in PySCF, 2 runs (14 to 22 atoms): 387 to 868 s each on 8 vCPUs (AMD EPYC, Intel Xeon).", "a search by a learned potential (OrbMol-v2, with a cheap continuum), with single points and forces by B3LYP-D4 in C-PCM water in PySCF (20 atoms): 181 s on 8 vCPUs (AMD EPYC).", "relaxation of the likeliest forms by B3LYP-D4 in C-PCM water, in PySCF, 3 runs (3 to 11 atoms): 17 to 68 s each on 4 vCPUs (AMD EPYC, Intel Xeon).", "vibrations by B3LYP-D4 in C-PCM water, in PySCF, 3 runs (3 to 11 atoms): 5 to 230 s each on 4 vCPUs (AMD EPYC, Intel Xeon).", "def2-TZVPD single points in PySCF, in four functionals in SMD water, and in ωB97M-V also in C-PCM and a vacuum, 11 runs (3 to 19 atoms): 11 to 854 s each on 4 vCPUs (AMD EPYC).", "vibrations by B3LYP-D4 in C-PCM water, in PySCF, 4 runs (14 to 19 atoms): 143 to 896 s each on 16 vCPUs (AMD EPYC, Intel Xeon).", "a search for forms with more bound waters by a learned potential (OrbMol-v2, with a cheap continuum), with single points by B3LYP-D4 in C-PCM water in PySCF, 2 runs (17 to 22 atoms): 41 to 79 s each on 8 vCPUs (AMD EPYC).", "a search of outer waters by a learned potential (OrbMol-v2, with a cheap continuum), 8 runs (43 to 55 atoms): 357 to 1,540 s each on 32 vCPUs (AMD EPYC, Intel Xeon).", "relaxation with outer waters by B3LYP-D4 in C-PCM water, in PySCF, 13 runs (43 to 55 atoms): 400 to 1,742 s each on 16 vCPUs (AMD EPYC, Intel Xeon).", "a search of outer waters by a learned potential (OrbMol-v2, with a cheap continuum), with a closed-shell stand-in for the centre, 5 runs (50 to 55 atoms): 758 to 1,658 s each on 32 vCPUs (AMD EPYC, Intel Xeon).", "def2-TZVPD single points in PySCF, in three functionals in SMD water, 7 runs (43 to 50 atoms): 456 to 1,145 s each on 16 vCPUs (AMD EPYC).", "vibrations with outer waters by B3LYP-D4 in C-PCM water, in PySCF, 10 runs (43 to 55 atoms): 1,331 to 2,573 s each on 32 vCPUs (AMD EPYC, Intel Xeon).", "a search by a learned potential (OrbMol-v2, with a cheap continuum), with single points and forces by B3LYP-D4 in C-PCM water in PySCF (25 atoms): 505 s on 16 vCPUs (AMD EPYC).", "def2-TZVPD single points in PySCF, in three functionals in SMD water (55 atoms): 820 s on 32 vCPUs (AMD EPYC)."]}